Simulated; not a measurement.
{"formula": "La5In3Br", "space_group": "P6_3/mcm", "property": "relaxed structure and formation energy", "method": {"name": "r²SCAN", "program": "dft", "known_error": "On alloys and other crystals with few anions or none in our tests, it missed measured formation enthalpies by 0.05 eV per atom and volumes by 1.5% on average. Its competing phases and elements may have used one too. Put on one zero, their energies agreed within 0.13 meV per atom in nine of ten, but about one magnetic run in fifty ended in another state."}, "notes": ["A learned potential took the relaxation's first steps, and DFT finished it. No distortion of lower symmetry was looked for, except any that an order of spins or orbitals brings, so the crystal may be unstable against one.", "The hull is built from a list of measured and predicted phases of these elements, in the same method. Most of those were relaxed by a learned potential and then loosely by DFT, which in a few left the potential's cell as it was.", "The states at the Fermi level are averaged over about 0.1 eV.", "A label such as La1 counts that element's sites, in the structure's order.", "Our list of phases has no other structure of this formula, so none was compared."], "caution": "Some of these results are doubtful; see the notes after them.", "structure": {"cell": {"a": 9.797, "c": 7.008}, "sites": [["La", "4d", "1/3", "2/3", 0], ["La", "6g", 0.2671, 0, 0.25], ["In", "6g", 0.6106, 0, 0.25], ["Br", "2b", 0, 0, 0]], "relaxed_in": "r²SCAN", "before_relaxation": {"source": "a measured one from the Crystallography Open Database", "space_group": "P6_3/mcm", "cell": {"a": 9.828, "c": 6.829}, "sites": [["La", "4d", "1/3", "2/3", 0], ["La", "6g", 0.2664, 0, 0.25], ["In", "6g", 0.6073, 0, 0.25], ["Br", "2b", 0, 0, 0]]}}, "values": {"formation_energy_eV_per_atom": -0.842, "energy_above_hull_meV_per_atom": 0, "cohesive_energy_eV_per_atom": 3.97, "band_gap_eV": 0.0, "states_at_fermi_level_per_eV_per_atom": 0.74, "unenhanced_sommerfeld_coefficient_mJ_per_K2_per_mol_of_atoms": 1.75, "density_g_per_cm3": 6.38, "volume_Å3_per_atom": 32.36, "magnetic_order": "antiferromagnetic", "kind_of_order_is_decided_in_this_method": true, "net_moment_μB_per_formula_unit": 0.0, "dimensions_of_bonding": 3, "is_polar": false, "nearest_neighbours_Å": {"La–Br": 3.15, "La–In": 3.36}, "neighbours": {"La1": "6 In at 3.50 Å and 8 La (2 at 3.50 and 6 at 4.03 Å)", "La2": "2 Br at 3.15 Å, 5 In (1 at 3.36, 2 at 3.38 and 2 at 3.70 Å) and 4 La at 4.03 Å", "In": "9 La at 3.36 to 3.70 Å", "Br": "6 La at 3.15 Å [BrLa₆ octahedron]"}, "lowest_mixture_of_other_formulas": [{"formula": "La10In5Br4", "space_group": "I4/mcm", "share_of_atoms": 0.528, "formation_energy_eV_per_atom": -1.073, "structure_is_by_analogy": true}, {"formula": "La5In3", "space_group": "I4/mcm", "share_of_atoms": 0.333, "formation_energy_eV_per_atom": -0.547, "structure_is_by_analogy": true}, {"formula": "LaIn", "space_group": "I4/mmm", "share_of_atoms": 0.139, "formation_energy_eV_per_atom": -0.66, "structure_is_from": "our own calculations"}], "energy_above_that_mixture_meV_per_atom": -1}, "measured": ["Measured at an unlisted temperature: a = 9.828 Å and c = 6.829 Å (Zheng et al., Zeitschrift für Kristallographie - New Crystal Structures 217, 321, 2002; COD 8100737). The relaxed volume is 2.0% larger. In the measured cell, the relaxed fractional coordinates put every atom within 0.04 Å of its measured place.", "Measured: volume 31.74 Å³/atom (293 K, diffraction)."], "notes_on_the_results": {"notes": ["The formation energy is relative to double hcp La, tetragonal In and solid Br₂.", "The relaxed crystal is itself among the listed phases, one from the Materials Project, and the Materials Project or the COD lists a sample in its space group.", "DFT often gives a metal weak moments that the real one lacks, so this one's may not be real."]}, "run_times": {"relaxation_and_ground_state": ["r²SCAN single point, 4 runs (18 atoms): from 24 s (80 k-points, light settings) to 2.1 min (36 k-points, spin-polarised) on 4 vCPUs (AMD EPYC), summing to 3.8 min.", "r²SCAN single point, 14 runs (spin-polarised): from 21 s (18 atoms, 80 k-points, light settings) to 2.0 min (36 atoms, 48 k-points, light settings) on 16 vCPUs, summing to 15 min.", "r²SCAN relaxation, 2 runs (18 atoms): 15 s (96 k-points, 5 steps) and 3.0 min (175 k-points, spin-polarised, 4 steps) on 16 vCPUs (AMD EPYC).", "r²SCAN single point with band energies (18 atoms, 175 k-points, bands at 68 k-points, spin-polarised): 3.6 min on 16 vCPUs (AMD EPYC).", "Together these used 6.1 vCPU-hours."]}}